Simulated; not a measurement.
{"material": "amorphous Ge₂₆Te₅₀Se₂₄", "nominal_atomic_percent": {"Ge": 26.0, "Se": 24.0, "Te": 50.0}, "how_its_cells_were_made": "A learned potential (a NEP) cooled 6 melts of about 100 atoms (starting temperature 1200 K) at 0.7 K/ps, under 0.3 GPa, and another, PET-MAD, annealed them. VASP, in r²SCAN+rVV10 without spin, then relaxed each glass's atoms and volume at 0 K. The melts were cooled under a load, which was chosen to bring six trial glasses near their measured densities. So fast a quench leaves more disorder than a real glass has, and the composition may really crystallise or unmix.", "cell": "Number 2 of 6. One cell's values scatter about the glass's.", "atoms_in_the_cell": {"Ge": 26, "Se": 24, "Te": 50}, "structure": {"method": "A learned potential's quench, last relaxed in r²SCAN+rVV10 by our DFT code.", "cubic_cell_side_angstrom": 15.002, "positions_angstrom": {"Ge": [[10.29, 7.81, 3.43], [1.78, 5.05, 7.72], [8.33, 2.73, 14.15], [0.65, 6.39, 2.01], [1.6, 11.89, 13.51], [10.03, 10.94, 13.41], [8.86, 14.28, 14.57], [4.14, 12.12, 10.57], [4.23, 11.61, 6.73], [14.77, 14.92, 14.61], [3.32, 8.58, 3.68], [8.69, 1.86, 5.25], [7.33, 7.93, 9.93], [2.63, 4.95, 1.65], [14.54, 0.5, 3.17], [10.23, 6.07, 8.93], [1.86, 1.09, 2.61], [5.91, 14.08, 12.65], [8.14, 4.41, 2.51], [0.66, 11.31, 8.0], [1.34, 13.31, 5.3], [5.03, 6.56, 14.9], [13.11, 6.42, 11.13], [4.56, 10.29, 14.5], [4.9, 4.96, 9.43], [12.94, 6.5, 0.55]], "Se": [[8.07, 4.87, 0.17], [10.21, 12.48, 0.26], [0.71, 13.8, 7.52], [14.51, 5.49, 7.09], [9.39, 7.2, 10.86], [6.53, 6.59, 8.12], [7.56, 10.18, 9.22], [9.68, 1.3, 0.51], [2.71, 3.17, 3.29], [2.23, 11.1, 5.41], [12.01, 4.73, 9.59], [3.19, 12.03, 0.3], [3.45, 4.65, 14.47], [3.42, 5.48, 6.03], [3.97, 7.78, 6.0], [14.67, 13.15, 3.6], [8.42, 14.35, 12.25], [0.06, 7.39, 14.91], [3.24, 8.36, 14.35], [13.21, 0.82, 1.22], [5.79, 10.49, 5.35], [0.97, 7.77, 3.85], [13.62, 5.14, 2.38], [14.57, 0.71, 12.43]], "Te": [[11.39, 5.3, 13.89], [6.07, 13.52, 9.48], [13.42, 3.34, 13.43], [3.32, 14.54, 4.12], [6.25, 2.77, 5.55], [1.13, 9.78, 11.95], [10.32, 12.3, 11.18], [9.79, 0.37, 9.06], [3.63, 10.23, 8.87], [0.19, 3.9, 5.15], [11.63, 1.66, 12.05], [8.31, 9.1, 14.22], [7.84, 6.82, 3.49], [14.8, 7.87, 9.44], [2.15, 0.87, 0.08], [5.84, 1.72, 14.31], [10.23, 3.26, 3.61], [4.56, 6.33, 2.66], [14.35, 12.4, 14.67], [1.95, 2.43, 7.7], [3.37, 2.03, 10.04], [12.1, 9.39, 13.14], [9.24, 10.24, 3.71], [2.35, 6.52, 9.77], [11.59, 11.78, 3.82], [5.86, 11.09, 12.28], [13.45, 1.64, 5.22], [10.99, 8.12, 7.46], [2.28, 13.7, 11.65], [12.05, 6.98, 5.23], [5.52, 7.76, 11.76], [10.53, 14.26, 3.08], [6.35, 14.17, 0.44], [11.78, 13.17, 6.62], [4.76, 14.18, 7.13], [11.74, 8.63, 1.41], [0.07, 4.64, 11.59], [14.64, 11.88, 10.68], [8.04, 10.1, 6.71], [6.16, 2.77, 2.77], [5.98, 5.03, 11.84], [8.31, 14.35, 4.71], [5.96, 2.52, 9.11], [6.68, 10.32, 1.05], [8.39, 4.63, 7.76], [9.42, 3.32, 11.85], [12.4, 14.48, 9.02], [12.29, 10.28, 10.38], [10.35, 2.4, 7.27], [13.06, 10.81, 7.1]]}}, "density": {"method": "The volume that VASP's r²SCAN+rVV10 gave after the learned potential's quench.", "known_error": "It was about 4% under the measured density in 32 chalcogenide glasses and films.", "g_per_cm3": 5.0}, "thermal_conductivity": {"method": "Calculated by the harmonic theory of Allen and Feldman, in r²SCAN+rVV10 without spin, by our plane-wave PAW DFT code. That relaxed the cell's atoms again at its volume, to 0.003 eV/Å, and found its force constants by perturbation theory, at 300 eV and Γ. They were interpolated to 4×4×4 wavevectors, with the long-ranged forces of the Born charges. A mode's diffusivity sums its couplings to the others by the heat flux, and we gave that sum's delta function a Gaussian's standard deviation of 0.31 meV, which is four spacings of the lower half of the modes. The modes have Bose–Einstein statistics, and the structure is frozen at every temperature. Anharmonicity, the long free paths of sound waves, any electrons' heat and a film's interfaces are left out.", "known_error": "It usually reads low, and it failed its check on changes. For about 35 chalcogenide glasses and films at room temperature, it gave a median of about 0.75 of the measured value, and 0.6 to 1.15 for eight in ten. Most bulk selenides read about 0.7, as did Ge₂Sb₂Te₅, the best-measured film, while one laboratory's films and two Te-rich glasses mostly read high. It followed the changes among bulk Ge–Ga–Se glasses, but among like tellurides it did worse than assuming none. Other temperatures are unchecked, and many such glasses soften or crystallise below 600 K.", "at_300_k_w_per_m_k": 0.127, "along_x_y_and_z_at_300_k_w_per_m_k": [0.122, 0.122, 0.138], "by_temperature_w_per_m_k": {"100 K": 0.12, "150 K": 0.124, "200 K": 0.126, "250 K": 0.126, "300 K": 0.127, "400 K": 0.127, "500 K": 0.128, "600 K": 0.128}}, "dielectric_response": {"method": "Perturbation theory in r²SCAN+rVV10 by our DFT code, on one shifted k-point, with the ions' part from the harmonic modes at Γ. One soft mode can dominate that part in a cell.", "known_error": "These weren't checked against measurements, and defect levels in a quenched cell's gap can inflate them. In 99 chalcogenide cells the electronic constant was a median 6% above that of a method in VASP, and the static one 9%. In this cell, the program warned that the k-points may be too few for this response.", "electronic_dielectric_constant": 12.9, "static_dielectric_constant": 29.0, "mean_born_charges_e": {"Ge": 2.23, "Se": -1.69, "Te": -0.35}}, "run_times": ["r²SCAN+rVV10 relaxation, perturbation theory with a field and Allen–Feldman sums in our DFT code (100 atoms): 2,731 s on 16 vCPUs (AMD EPYC)."]}